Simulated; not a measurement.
{"series": "H that takes the H off one passivated site (at H120, a dangling bond on Si, backed by three Si) in a stack of Si₂N₂O on Si(001), by that H", "what_changes": "that H", "about": "These values are gathered from the members' own records, and the series may have further members that aren't given here. A pair of members is compared in the methods that have both. The methods disagree on it if two put it in opposite orders, each by more than any stated margin, and it's otherwise too close to tell if one is within that margin. Signs are counted likewise. A percentage is null where the mean size is within the margin. Agreement between methods doesn't show that they're right.", "quantities": [{"quantity": "the barrier from the start, in eV", "methods_and_checks": ["Plane-wave PAW DFT, with waves that fade out about a cutoff of 510 eV and end at 561, the one k-point (¼, ¼, ¼) and 0.01 eV of Gaussian smearing. A learned potential proposed each route, and r²SCAN and HSE06 each relaxed its ends and its elastic band, unless a member's note says otherwise. The other hybrids are single points on HSE06's path, and the other functionals on r²SCAN's. Each member has its own lowest route, so the partner atoms can differ, as well as what the series changes. A route has a start and an end. Each is this route's own local minimum, with the reactants or the products side by side, and their lowest form can lie well under it. A site alone was relaxed once from the clean stack's structure, with no search for lower forms. Against 10 measured activation energies of H₂'s reaction with dangling bonds and of the H's loss, with zero-point terms, HSE06 was 0.35 eV off on average (16% of their size). That missed our marks, but beat predicting no change between like cases. The others' mean misses were: HISS 0.36 eV (17%), r²SCAN 0.39 eV (18%). At the Si and Ge of a channel, its barriers counted from H₂ in the gas were on average 0.33 eV too low (21%), and its energies to free an H atom 0.48 eV too high (18%). Some of the measured barriers count from H₂ dissolved in the oxide, which could move that first error by 0.1 eV (6%) either way. Those are all in Si, SiGe, SiC or SiO₂, and no other material's, passivant's or step's energy was checked."], "members": [{"member": "H in a bond of the channel, with the charge +1", "note": "The step is Si–H + H in a bond of the channel → bare Si + H₂, in a cell of charge +1. In HSE06 and r²SCAN the end's H₂ is stretched, so it is bound to the site and not free. In r²SCAN another route's start, with the reactants placed otherwise, lies 0.46 eV under this one's, so the barrier from there is that much higher.", "HSE06": 0.78, "HISS": 0.92, "r²SCAN": 0.76}, {"member": "H in a bond of the channel, with the charge −1", "note": "The step is Si–H + H in a bond of the channel → bare Si + H₂, in a cell of charge −1. In HSE06 and r²SCAN H246 starts on Si7 alone, and not midway in a bond. In r²SCAN another route's end, with the products placed otherwise, lies 0.56 eV under this one's, so the barrier from there is that much higher.", "HSE06": 2.01, "HISS": 2.2, "r²SCAN": 1.95}, {"member": "a proton on an anion", "note": "The step is Si–H + H on an anion → bare Si + H₂, in a cell of charge +1. In HSE06 and r²SCAN the end's H₂ is stretched, so it is bound to the site and not free.", "HSE06": 0.8, "HISS": 0.93, "r²SCAN": 0.67}], "agreement": {"margin": 0.05, "all methods": {"on_each_member's_sign": {"agree": 3, "disagree": 0}, "on_each_pair's_order": {"agree": 2, "disagree": 0, "too_close_to_tell": 1}}, "HISS against HSE06": {"on_each_member's_sign": {"agree": 3, "disagree": 0}, "on_each_pair's_order": {"agree": 2, "disagree": 0, "too_close_to_tell": 1}, "mean_difference": 0.153, "mean_absolute_difference_as_percent_of_the_mean_size": 12.8, "mean_absolute_difference_in_changes_between_members_as_percent_of_their_mean_size": 4.9}, "r²SCAN against HSE06": {"on_each_member's_sign": {"agree": 3, "disagree": 0}, "on_each_pair's_order": {"agree": 2, "disagree": 0, "too_close_to_tell": 1}, "mean_difference": -0.07, "mean_absolute_difference_as_percent_of_the_mean_size": 5.8, "mean_absolute_difference_in_changes_between_members_as_percent_of_their_mean_size": 8.9}}}, {"quantity": "the reverse barrier, in eV", "methods_and_checks": ["Plane-wave PAW DFT, with waves that fade out about a cutoff of 510 eV and end at 561, the one k-point (¼, ¼, ¼) and 0.01 eV of Gaussian smearing. A learned potential proposed each route, and r²SCAN and HSE06 each relaxed its ends and its elastic band, unless a member's note says otherwise. The other hybrids are single points on HSE06's path, and the other functionals on r²SCAN's. Each member has its own lowest route, so the partner atoms can differ, as well as what the series changes. A route has a start and an end. Each is this route's own local minimum, with the reactants or the products side by side, and their lowest form can lie well under it. A site alone was relaxed once from the clean stack's structure, with no search for lower forms. Against 10 measured activation energies of H₂'s reaction with dangling bonds and of the H's loss, with zero-point terms, HSE06 was 0.35 eV off on average (16% of their size). That missed our marks, but beat predicting no change between like cases. The others' mean misses were: HISS 0.36 eV (17%), r²SCAN 0.39 eV (18%). At the Si and Ge of a channel, its barriers counted from H₂ in the gas were on average 0.33 eV too low (21%), and its energies to free an H atom 0.48 eV too high (18%). Some of the measured barriers count from H₂ dissolved in the oxide, which could move that first error by 0.1 eV (6%) either way. Those are all in Si, SiGe, SiC or SiO₂, and no other material's, passivant's or step's energy was checked."], "members": [{"member": "H in a bond of the channel, with the charge +1", "note": "The step is Si–H + H in a bond of the channel → bare Si + H₂, in a cell of charge +1. In HSE06 and r²SCAN the end's H₂ is stretched, so it is bound to the site and not free. In r²SCAN another route's start, with the reactants placed otherwise, lies 0.46 eV under this one's, so the barrier from there is that much higher.", "HSE06": 0.3, "HISS": 0.37, "r²SCAN": 0.24}, {"member": "H in a bond of the channel, with the charge −1", "note": "The step is Si–H + H in a bond of the channel → bare Si + H₂, in a cell of charge −1. In HSE06 and r²SCAN H246 starts on Si7 alone, and not midway in a bond. In r²SCAN another route's end, with the products placed otherwise, lies 0.56 eV under this one's, so the barrier from there is that much higher.", "HSE06": 0.8, "HISS": 0.93, "r²SCAN": 0.74}, {"member": "a proton on an anion", "note": "The step is Si–H + H on an anion → bare Si + H₂, in a cell of charge +1. In HSE06 and r²SCAN the end's H₂ is stretched, so it is bound to the site and not free.", "HSE06": 0.17, "HISS": 0.24, "r²SCAN": 0.12}], "agreement": {"margin": 0.05, "all methods": {"on_each_member's_sign": {"agree": 3, "disagree": 0}, "on_each_pair's_order": {"agree": 3, "disagree": 0}}, "HISS against HSE06": {"on_each_member's_sign": {"agree": 3, "disagree": 0}, "on_each_pair's_order": {"agree": 3, "disagree": 0}, "mean_difference": 0.09, "mean_absolute_difference_as_percent_of_the_mean_size": 21.3, "mean_absolute_difference_in_changes_between_members_as_percent_of_their_mean_size": 9.5}, "r²SCAN against HSE06": {"on_each_member's_sign": {"agree": 3, "disagree": 0}, "on_each_pair's_order": {"agree": 3, "disagree": 0}, "mean_difference": -0.0567, "mean_absolute_difference_as_percent_of_the_mean_size": 13.4, "mean_absolute_difference_in_changes_between_members_as_percent_of_their_mean_size": 1.6}}}, {"quantity": "the reaction energy, in eV", "methods_and_checks": ["Plane-wave PAW DFT, with waves that fade out about a cutoff of 510 eV and end at 561, the one k-point (¼, ¼, ¼) and 0.01 eV of Gaussian smearing. A learned potential proposed each route, and r²SCAN and HSE06 each relaxed its ends and its elastic band, unless a member's note says otherwise. The other hybrids are single points on HSE06's path, and the other functionals on r²SCAN's. Each member has its own lowest route, so the partner atoms can differ, as well as what the series changes. A route has a start and an end. Each is this route's own local minimum, with the reactants or the products side by side, and their lowest form can lie well under it. A site alone was relaxed once from the clean stack's structure, with no search for lower forms. Against 10 measured activation energies of H₂'s reaction with dangling bonds and of the H's loss, with zero-point terms, HSE06 was 0.35 eV off on average (16% of their size). That missed our marks, but beat predicting no change between like cases. The others' mean misses were: HISS 0.36 eV (17%), r²SCAN 0.39 eV (18%). At the Si and Ge of a channel, its barriers counted from H₂ in the gas were on average 0.33 eV too low (21%), and its energies to free an H atom 0.48 eV too high (18%). Some of the measured barriers count from H₂ dissolved in the oxide, which could move that first error by 0.1 eV (6%) either way. Those are all in Si, SiGe, SiC or SiO₂, and no other material's, passivant's or step's energy was checked."], "members": [{"member": "H in a bond of the channel, with the charge +1", "note": "The step is Si–H + H in a bond of the channel → bare Si + H₂, in a cell of charge +1. In HSE06 and r²SCAN the end's H₂ is stretched, so it is bound to the site and not free. In r²SCAN another route's start, with the reactants placed otherwise, lies 0.46 eV under this one's, so the barrier from there is that much higher.", "HSE06": 0.47, "HISS": 0.55, "r²SCAN": 0.52}, {"member": "H in a bond of the channel, with the charge −1", "note": "The step is Si–H + H in a bond of the channel → bare Si + H₂, in a cell of charge −1. In HSE06 and r²SCAN H246 starts on Si7 alone, and not midway in a bond. In r²SCAN another route's end, with the products placed otherwise, lies 0.56 eV under this one's, so the barrier from there is that much higher.", "HSE06": 1.21, "HISS": 1.27, "r²SCAN": 1.21}, {"member": "a proton on an anion", "note": "The step is Si–H + H on an anion → bare Si + H₂, in a cell of charge +1. In HSE06 and r²SCAN the end's H₂ is stretched, so it is bound to the site and not free.", "HSE06": 0.62, "HISS": 0.7, "r²SCAN": 0.55}], "agreement": {"margin": 0.05, "all methods": {"on_each_member's_sign": {"agree": 3, "disagree": 0}, "on_each_pair's_order": {"agree": 2, "disagree": 0, "too_close_to_tell": 1}}, "HISS against HSE06": {"on_each_member's_sign": {"agree": 3, "disagree": 0}, "on_each_pair's_order": {"agree": 3, "disagree": 0}, "mean_difference": 0.0733, "mean_absolute_difference_as_percent_of_the_mean_size": 9.6, "mean_absolute_difference_in_changes_between_members_as_percent_of_their_mean_size": 2.7}, "r²SCAN against HSE06": {"on_each_member's_sign": {"agree": 3, "disagree": 0}, "on_each_pair's_order": {"agree": 2, "disagree": 0, "too_close_to_tell": 1}, "mean_difference": -0.00667, "mean_absolute_difference_as_percent_of_the_mean_size": 5.2, "mean_absolute_difference_in_changes_between_members_as_percent_of_their_mean_size": 16.2}}}]}